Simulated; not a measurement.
{"formula": "ScCo2", "space_group": "Fd-3m", "property": "relaxed structure and ground state", "method": {"name": "LDA", "program": "dft", "in_general": "The crystal is relaxed with density functional theory in a plane-wave PAW code, using LDA, the local density approximation, with spin. DFT starts from a learned potential's guess (PET-MAD or PET-OMat) where that lies near the starting structure, and from the starting structure too where the guess goes far. A few collinear magnetic orders are tried wherever a moment survives, and the relaxation keeps the starting symmetry unless such an order lowers it. All this is at 0 K, for perfectly ordered crystals, without zero-point energy, spin–orbit coupling, a Hubbard U or long-range dispersion forces.", "caveats": ["Its PAW files were made for PBE, and in tests two programs' LDA formation energies typically differed by 0.01 eV per atom, and by 0.02 in oxides."]}, "structure": {"origin_choice": 2, "cell": {"a": 6.666}, "sites": [["Sc", "8a", 0.125, 0.125, 0.125], ["Co", "16d", 0.5, 0.5, 0.5]], "relaxed_in": "LDA", "starting_structure": "a measured one from the Crystallography Open Database", "before_relaxation": {"space_group": "Fd-3m", "origin_choice": 2, "cell": {"a": 6.89}, "sites": [["Sc", "8a", 0.125, 0.125, 0.125], ["Co", "16d", 0.5, 0.5, 0.5]]}}, "values": {"volume_Å3_per_atom": 12.34, "density_g_per_cm3": 7.3, "formation_energy_eV_per_atom": -0.437, "band_gap_eV": 0.0, "magnetic_order": "none"}, "measured": ["Measured at an unlisted temperature: a = 6.890 Å (Voprosy Teorii i Primeneniya Redkozem Metal., Akad. Nauk SSSR 1983, 153, 1964; COD 1524430). The relaxed volume is 9.4% smaller."], "notes_on_the_results": {"notes": ["Relaxed ScCo₂: space group Fd-3m, 6 atoms in the primitive cell, 12.34 Å³ per atom, 7.30 g/cm³", "Neighbours: Sc has 12 Co at 2.76 Å and 4 Sc at 2.89 Å. Co has 6 Co at 2.36 Å and 6 Sc at 2.76 Å [icosahedron].", "Formation energy: −0.437 eV per atom, from hcp Sc (space group P6_3/mmc) and ferromagnetic hcp Co (space group P6_3/mmc).", "Magnetism: no moments. No lower state came from starting with parallel or opposed spins.", "Band gap (LDA): none, so it is a metal. The density of states at the Fermi level, averaged over about 0.1 eV, is 0.92 per eV per atom."]}, "run_times": {"this_calculation": ["LDA single point, 11 runs: from 3 s (6 atoms, 432 k-points, light settings) to 21 s (12 atoms, 256 k-points, spin-polarised, light settings) on 4 vCPUs (Intel Xeon), summing to 83 s.", "LDA relaxation (6 atoms, 8×8×8 k-mesh, 6 steps): 5 s on 4 vCPUs (Intel Xeon).", "LDA single point with band energies (6 atoms, 9×9×9 k-mesh, bands at 108 k-points): 5 s on 4 vCPUs (Intel Xeon).", "Together these used 6.2 vCPU-minutes."]}}